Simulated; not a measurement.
{"defect": "Zn in place of Al", "place": "5.1 Å into the amorphous Al₂O₃ from interface 2, amorphous InGaZn₄O₇ over amorphous Al₂O₃", "stack": "amorphous Al₂O₃ on amorphous InGaZn₄O₇", "series": ["Zn on the Al site of amorphous Al₂O₃ in a stack of amorphous Al₂O₃ on amorphous InGaZn₄O₇, by its depth at interface 2, amorphous InGaZn₄O₇ over amorphous Al₂O₃"], "model": "The clean cell has 273 atoms and is 11.0 × 11.0 Å in the plane. It repeats 14 Å of amorphous InGaZn₄O₇ and 11 Å of amorphous Al₂O₃, with no vacuum. The periodic stack has 14 Å of amorphous InGaZn₄O₇ and 11 Å of amorphous Al₂O₃, with two abrupt interfaces and no hydrogen. Both glasses were melted and quenched together, with walls to keep their cations from mixing, on the learned potential NEP89, and then annealed on the learned potential PET-MAD, while a restraint kept the layers from polarising along the normal. This one was chosen from 10 that r²SCAN relaxed, by their energies, gaps, built-in fields and odd coordinations. r²SCAN aged it by keeping whichever of 490 local disturbances lowered it, and relaxed its atoms and its period at a fixed area. The disorder of so small a cell leaves a built-in field of about 0.6 V/nm in the amorphous Al₂O₃, in r²SCAN. It is one model of many possible local structures.", "method": "Plane-wave PAW DFT in our DFT code, with waves that fade out about a cutoff of 510 eV and end at 561, the one k-point (¼, ¼, ¼) and 0.01 eV of Gaussian smearing. The meta-GGA r²SCAN and the screened hybrid HSE06 each relaxed all the atoms, at a fixed lattice. The learned potential PET-MAD, which knows no charge, relaxed 40 starts near this site and proposed 10 forms. Rough neutral single points, and then the relaxed states' orbitals, suggested which charges could be stable with the Fermi level between about -0.1 and 4.1 eV on HSE06's scale below. No charge past ±4 was tried, nor past ±2 in a cell that differs from the clean one only by an O atom or an added H. r²SCAN relaxed the likeliest forms, and some that were built by rule, with the charge +1, 0 or −1. In each charge that it held, it also relaxed any new form among the lowest two that another learned potential found from those forms and 32 or more distortions. That search had two rounds, whose starts and forms are counted together, repeats included. The second had more and other distortions, and handed up to twice as many forms to r²SCAN. HSE06 relaxed the lowest of them and further starts, with the charge +1, 0 or −1. Each charge's lowest state was then solved again, in every functional, with a free spin and a search for lower electronic states. A charge counts only if it stays at the defect. Its periodic images are removed by this study's own solution of Komsa and Pasquarello's model, with a Gaussian charge and a fitted dipole between layers of calculated permittivity, lined up at the far atoms. As a check, HSE06 relaxed each state again in a cell of twice the area, without that search. A layer's band edges are calculated apart, in the same functional on a k-mesh, and lined up by the potential at its inner atoms. They are the bulk material's, and lack a thin layer's confinement, though a monolayer's are those of the lone sheet. A crystal's have r²SCAN's shift from spin–orbit coupling, which nothing else has, and a glass's lie in the tails of its bands. No energy has vibrations or temperature.", "known_errors": "Against 10 measured levels of dangling bonds at Si and SiC under SiO₂, HSE06 was 0.58 eV off on average (28% of the gap). That failed our check, as it did no better between like cases than predicting no change. On Si its +1/0 levels were on average 0.31 eV too low (28%), and its 0/−1 levels 0.13 eV too high (12%). On SiC those of a C adatom over a second-layer C, which may not be the measured centre, were 2.01 eV too high (62%). Against 46 measured levels of main-group defects in bulk crystals, placed in the middle of such stacks' channels, HSE06 gave a value for 43, and was 0.13 eV off on average (7% of the gap). That missed our marks, but beat predicting no change between like cases. Against 24 measured levels of transition metals placed likewise, HSE06 was 0.18 eV off on average (13% of the gap). That passed our check. Against 9 measured levels in insulators, which are less surely assigned, HSE06 gave a value for 7, and was 0.54 eV off on average (8% of the insulator's calculated gap), mostly too low. That missed our marks, but beat predicting no change between like cases. Against 36 measured valence offsets at insulators, HSE06 was 0.73 eV off on average (36% of their size), mostly too low. That missed our marks, but beat predicting no change between like cases. HSE06's isotropic hyperfine couplings were a median of 22% from 9 measured ones. That missed our marks, but beat predicting no change between like cases. A 4×4 k-mesh moved r²SCAN's formation energies of seven defects by up to 0.03 eV (about 1%) in a stack on Si that is 12 Å wide, and a Si vacancy's by 0.18 eV (about 5%) in one of 11 Å. The search for forms had one round unless the method says two, and it can miss a lower one, above all in a glass. After one round, a harder search put some charge over 0.1 eV lower in r²SCAN in 18 of 70 random defects, by 0.55 eV on average (19% of those formation energies) and up to 1.3. After two, a third round did so in 8 of 50 others, by 0.47 eV on average (23% of those formation energies) and up to 1.0. A state with fewer than two unpaired electrons had our DFT code's light search for lower electronic states, and its standard one lowered none of 180 such states. In 139 defects, VASP's r²SCAN levels on the same structures differed by 0.02 eV on average (0.8% of the first layer's HSE06 gap).", "notes": ["In HSE06's charge +1 the stack has rebonded well beyond the defect, and an atom over 5 Å away has moved by over 1 Å. Its energy and levels include that rearrangement.", "In HSE06's charge +1 the stack's own anions have bonded to each other (O134–O137), which takes two holes. A level that makes such a bond may be the stack's own, and the search reaches it beside only some defects.", "A cell of twice the area moves HSE06's energy of charge +1 by +0.17 eV, so the values aren't converged to better than that.", "The defect may have further levels in its own layer's wider gap, since a charge whose orbital lies in the bands of amorphous InGaZn₄O₇ can't be kept on it here.", "In HSE06 the valence band of amorphous Al₂O₃ reaches into the gap of amorphous InGaZn₄O₇, to 0.19 eV, so a level or a Fermi level under that lies in that band."], "conventions": "Edges, levels and orbitals count from each functional's own valence edge of amorphous InGaZn₄O₇, where that layer comes nearest to the defect. A formation energy has the Fermi level there, and exchanges atoms with hcp Zn and fcc Al. A solid element has its r²SCAN structure, a dense k-mesh, and no spin unless it's Cr, Mn, Fe, Co or Ni. A hybrid's energy for a metal is a doubtful zero, as the program often warned there of an unstable state, and its search lowered Co and Ni by 0.1 to 0.3 eV an atom. Atoms keep their numbers in the clean stack. The near atoms' places count from the defect's centre, with z across the layers. Each is at its periodic image nearest that, so a bond may cross the cell's edge. An IAO charge is an atom's charge in our DFT code's intrinsic atomic orbitals. A distortion includes any shift of whole layers against each other, which so small a cell can exaggerate.", "the_site_in_the_clean_stack_in_HSE06": {"atoms": [{"atom": "Al182", "bonds_angstrom": ["O 1.812", "O 1.833", "O 1.875", "O 1.893", "O 1.950"], "iao_charge": 1.31}]}, "band_edges_eV": {"HSE06": {"amorphous InGaZn₄O₇": {"valence": 0.0, "conduction": 2.47}, "amorphous Al₂O₃": {"valence": 0.19, "conduction": 5.62}}, "HISS": {"amorphous InGaZn₄O₇": {"valence": 0.0, "conduction": 3.4}, "amorphous Al₂O₃": {"valence": 0.1, "conduction": 6.61}}, "TASK": {"amorphous InGaZn₄O₇": {"valence": 0.0, "conduction": 2.25}, "amorphous Al₂O₃": {"valence": 0.01, "conduction": 6.13}}, "r²SCAN": {"amorphous InGaZn₄O₇": {"valence": 0.0, "conduction": 1.32}, "amorphous Al₂O₃": {"valence": 0.13, "conduction": 4.5}}}, "lowest held charges as the Fermi level rises through the gap of amorphous InGaZn₄O₇": {"HSE06": ["+1", "−1"], "HISS": ["+1", "−1"], "TASK": ["+1", "−1"]}, "charge_transition_levels": [{"charges": "+1/0", "eV": {"HSE06": 2.21, "HISS": 2.86, "TASK": 1.0}, "against amorphous InGaZn₄O₇": {"in the gap": ["HSE06", "HISS", "TASK"]}, "in_HSE06": {"both_charges_can_be_the_lowest": false, "mass_weighted_distortion_angstrom_root_u": 11.4, "note": "The two charges differ in their bonds, so the distortion and any relaxation energy include that rebonding, which may have a barrier.", "from the edges of amorphous InGaZn₄O₇, eV": {"over_valence": 2.21, "under_conduction": 0.26}, "from the edges of amorphous Al₂O₃, eV": {"over_valence": 2.03, "under_conduction": 3.41}, "eV in a cell of twice the area": 2.03}}, {"charges": "+1/−1", "eV": {"HSE06": 1.63, "HISS": 2.11, "TASK": 0.54}, "against amorphous InGaZn₄O₇": {"in the gap": ["HSE06", "HISS", "TASK"]}, "in_HSE06": {"both_charges_can_be_the_lowest": true, "mass_weighted_distortion_angstrom_root_u": 13.3, "note": "The two charges differ in their bonds, so the distortion and any relaxation energy include that rebonding, which may have a barrier.", "from the edges of amorphous InGaZn₄O₇, eV": {"over_valence": 1.63, "under_conduction": 0.84}, "from the edges of amorphous Al₂O₃, eV": {"over_valence": 1.44, "under_conduction": 3.99}, "eV in a cell of twice the area": 1.56}}, {"charges": "0/−1", "eV": {"HSE06": 1.05, "HISS": 1.37, "TASK": 0.08, "r²SCAN": 0.34}, "against amorphous InGaZn₄O₇": {"in the gap": ["HSE06", "HISS", "TASK", "r²SCAN"]}, "in_HSE06": {"both_charges_can_be_the_lowest": false, "mass_weighted_distortion_angstrom_root_u": 5.5, "note": "The two charges differ in their bonds, so the distortion and any relaxation energy include that rebonding, which may have a barrier.", "from the edges of amorphous InGaZn₄O₇, eV": {"over_valence": 1.05, "under_conduction": 1.43}, "from the edges of amorphous Al₂O₃, eV": {"over_valence": 0.86, "under_conduction": 4.58}, "at the fixed atoms of charge 0": {"vertical_level_eV": 2.78, "relaxation_energy_eV": 1.73}, "eV in a cell of twice the area": 1.1}}], "U = E(q+1) + E(q−1) − 2E(q), in eV, by q": {"0": {"HSE06": -1.16, "HISS": -1.48, "TASK": -0.92}}, "charge_states": [{"charge": "+1", "formation_energy_eV": {"HSE06": 3.65, "HISS": 3.43}, "in_HSE06": {"net_spin_moment_mu_B": 0, "atoms": [{"atom": "Zn274", "bonds_angstrom": {"O268": 1.876, "O218": 1.964, "O227": 1.987, "O134": 2.177, "O127": 2.247}, "iao_charge": 1.57}, {"atom": "O101", "bonds_angstrom": {"Al192": 1.754, "Al144": 1.871, "Al146": 1.958}, "bond_angles_degrees": [95.0, 96.1, 149.3], "iao_charge": -0.91, "iao_charge_in_the_clean_stack": -0.89}, {"atom": "Al149", "bonds_angstrom": {"O262": 1.731, "O232": 1.765, "O228": 1.766, "O216": 1.798}, "bond_angles_degrees": [90.6, 97.9, 103.1, 103.5, 108.5, 149.3], "iao_charge": 1.35, "iao_charge_in_the_clean_stack": 1.3}, {"atom": "O134", "bonds_angstrom": {"O137": 1.44, "Al161": 1.878, "Zn274": 2.177}, "bond_angles_degrees": [102.1, 125.4, 132.6], "iao_charge": -0.52, "iao_charge_in_the_clean_stack": -0.89}, {"atom": "Al160", "bonds_angstrom": {"O268": 1.722, "O220": 1.757, "O250": 1.775, "O199": 1.778}, "bond_angles_degrees": [97.3, 100.5, 104.4, 113.4, 117.2, 123.9], "iao_charge": 1.34, "iao_charge_in_the_clean_stack": 1.37}, {"atom": "Al147", "bonds_angstrom": {"O262": 1.786, "O231": 1.856, "O207": 1.881, "O133": 1.909, "O218": 1.918}, "iao_charge": 1.31, "iao_charge_in_the_clean_stack": 1.3}, {"atom": "O229", "bonds_angstrom": {"Al153": 1.752, "Al159": 1.888, "Al176": 1.966}, "bond_angles_degrees": [108.3, 118.3, 126.7], "iao_charge": -0.87, "iao_charge_in_the_clean_stack": -0.86}, {"atom": "O257", "bonds_angstrom": {"Al163": 1.701, "Al161": 1.746}, "bond_angles_degrees": [125.1], "iao_charge": -0.96, "iao_charge_in_the_clean_stack": -0.91}], "new_bonds_angstrom": {"O127–Zn274": 2.25, "O134–O137": 1.44, "O134–Zn274": 2.18, "Al160–O199": 1.78, "Al161–O218": 2.18, "Al181–O246": 2.21, "Al183–O244": 1.82, "O218–Zn274": 1.96, "O227–Zn274": 1.99, "O268–Zn274": 1.88}, "broken_bonds_angstrom": {"O101–Al149": 2.58, "O134–Al160": 3.34, "Al147–O229": 2.45, "Al149–O257": 2.86, "Al183–O199": 3.17}, "largest_move_of_a_host_atom_angstrom": {"within 5 Å": 1.28, "beyond": 1.07}, "included_correction_for_periodic_images_eV": 0.1, "near_atoms_angstrom": {"Zn274": [-0.1, 0.17, -0.18], "O268": [1.52, 1.03, 0.22], "O218": [-0.2, -1.73, -0.68], "O127": [-0.12, -0.03, 2.06], "O227": [-1.6, 1.46, -0.31], "O134": [0.2, 0.15, -2.33], "Al155": [-1.95, -1.68, -0.48], "Al145": [1.34, 1.08, 2.01], "O201": [-2.44, -0.97, 1.09], "Al172": [-1.32, 2.42, 1.23], "O133": [2.32, -1.95, 0.49], "Al161": [0.74, -1.62, -2.64], "O270": [-2.63, -0.74, -1.79], "Al147": [0.99, -3.15, -0.17], "Al160": [2.62, 1.88, -0.8], "Al173": [-1.34, -0.83, 3.06], "Al158": [-3.17, 1.03, -1.18], "O137": [0.06, 1.17, -3.34], "O262": [1.55, -2.97, -1.85], "O231": [0.82, -3.52, 1.64], "O220": [2.27, 2.31, -2.47], "O199": [2.65, 3.53, -0.15], "O250": [4.18, 1.05, -1.0], "O257": [2.02, -1.43, -3.82], "O207": [0.16, -4.81, -0.42], "Al176": [1.5, 4.91, -0.72], "Al149": [2.63, -4.0, -2.73], "O229": [2.71, -4.85, 0.21], "Al159": [2.28, -4.86, 2.04], "Al192": [-0.89, -3.66, -4.4], "Al163": [1.79, -1.25, -5.49], "O232": [4.16, -3.78, -1.88], "O216": [2.01, 5.35, -2.38], "Al153": [4.35, -4.45, -0.26], "O101": [0.73, -4.33, -4.44], "Al144": [1.86, 5.2, -4.25], "O228": [3.28, -4.55, -4.28], "Al146": [0.96, -4.18, -6.38]}}, "change of HSE06's formation energy in a cell of twice the area, eV": 0.17}, {"charge": "0", "formation_energy_eV": {"HSE06": 5.86, "HISS": 6.28, "r²SCAN": 5.7}, "in_HSE06": {"net_spin_moment_mu_B": 1, "atoms": [{"atom": "Zn274", "bonds_angstrom": {"O218": 1.936, "O268": 1.951, "O227": 1.972, "O127": 2.142}, "bond_angles_degrees": [84.0, 94.7, 102.8, 103.0, 118.7, 136.8], "iao_charge": 1.57}, {"atom": "O137", "bonds_angstrom": {"Al157": 1.76, "Al179": 1.763}, "bond_angles_degrees": [129.3], "iao_charge": -0.69, "iao_charge_in_the_clean_stack": -0.95}, {"atom": "O134", "bonds_angstrom": {"Al161": 1.771, "Al160": 1.809}, "bond_angles_degrees": [149.3], "iao_charge": -0.72, "iao_charge_in_the_clean_stack": -0.89}], "new_bonds_angstrom": {"O127–Zn274": 2.14, "O218–Zn274": 1.94, "O227–Zn274": 1.97, "O268–Zn274": 1.95}, "largest_move_of_a_host_atom_angstrom": {"within 5 Å": 0.43, "beyond": 0.19}, "hirshfeld_spins": {"O137": 0.45, "O134": 0.44}, "hyperfine_couplings_MHz": [{"atom": "O137", "isotope": "O-17", "isotropic": -121.3, "principal_values": [-278.9, -43.2, -41.9]}, {"atom": "O134", "isotope": "O-17", "isotropic": -100.3, "principal_values": [-253.3, -24.5, -23.2]}, {"atom": "Al179", "isotope": "Al-27", "isotropic": -14.2, "principal_values": [-16.2, -14.6, -11.8]}, {"atom": "Al160", "isotope": "Al-27", "isotropic": -11.9, "principal_values": [-13.4, -12.2, -10.2]}], "included_correction_for_periodic_images_eV": 0.0, "near_atoms_angstrom": {"Zn274": [0.0, 0.0, 0.0], "O218": [-0.25, -1.85, -0.52], "O268": [1.51, 1.2, 0.31], "O227": [-1.52, 1.24, -0.18], "O127": [-0.09, -0.08, 2.14], "O134": [1.19, -0.01, -1.99], "Al155": [-1.98, -1.7, -0.4], "Al145": [1.31, 1.12, 2.1], "Al160": [2.33, 1.16, -1.21], "O201": [-2.46, -1.0, 1.18], "Al172": [-1.34, 2.32, 1.24], "O133": [2.3, -1.87, 0.51], "Al161": [0.85, -1.64, -2.57], "O270": [-2.54, -0.75, -1.76], "Al147": [1.03, -3.23, -0.11], "Al173": [-1.41, -0.89, 3.03], "Al158": [-3.11, 0.99, -1.16], "O137": [-0.02, 1.29, -3.29], "Al179": [0.63, 2.87, -2.84], "Al157": [-0.61, 0.74, -4.85]}}, "change of HSE06's formation energy in a cell of twice the area, eV": -0.01, "higher_forms_without_the_electronic_search": {"r²SCAN": [{"eV_higher": 0.26, "net_spin_moment_mu_B": 1, "new_bonds_angstrom": {"O127–Zn274": 2.16, "O133–Zn274": 2.23, "O134–Zn274": 2.05, "O218–Zn274": 1.91, "O268–Zn274": 1.99}, "broken_bonds_angstrom": {"Al165–O201": 2.6}}]}}, {"charge": "−1", "formation_energy_eV": {"HSE06": 6.91, "HISS": 7.66, "r²SCAN": 6.05}, "in_HSE06": {"net_spin_moment_mu_B": 0, "atoms": [{"atom": "Zn274", "bonds_angstrom": {"O218": 1.952, "O268": 1.957, "O227": 1.963, "O134": 2.017}, "bond_angles_degrees": [81.0, 90.7, 100.6, 115.7, 134.4, 135.4], "iao_charge": 1.56}], "new_bonds_angstrom": {"O127–Al187": 2.1, "O134–Zn274": 2.02, "O218–Zn274": 1.95, "O227–Zn274": 1.96, "O268–Zn274": 1.96}, "largest_move_of_a_host_atom_angstrom": {"within 5 Å": 0.64, "beyond": 0.29}, "included_correction_for_periodic_images_eV": 0.1, "near_atoms_angstrom": {"Zn274": [0.1, 0.07, -0.39], "O218": [-0.25, -1.86, -0.35], "O227": [-1.48, 1.22, -0.16], "O268": [1.5, 1.22, 0.33], "O134": [1.49, -0.2, -1.83], "O127": [-0.01, -0.08, 2.55], "Al155": [-1.95, -1.64, -0.31], "Al145": [1.3, 1.1, 2.1], "O201": [-2.38, -0.95, 1.29], "Al160": [2.4, 1.13, -1.18], "Al172": [-1.32, 2.32, 1.24], "O133": [2.33, -1.93, 0.52], "O270": [-2.47, -0.72, -1.73], "Al161": [1.0, -1.61, -2.65], "Al147": [1.01, -3.22, -0.13], "Al158": [-3.08, 1.0, -1.17], "Al173": [-1.47, -0.91, 3.12]}}, "change of HSE06's formation energy in a cell of twice the area, eV": 0.04, "higher_forms_without_the_electronic_search": {"r²SCAN": [{"eV_higher": 0.12, "net_spin_moment_mu_B": 0, "new_bonds_angstrom": {"O127–Zn274": 2.08, "O134–Zn274": 1.99, "Al175–O214": 2.07, "Al193–O268": 2.12, "O218–Zn274": 1.97, "O227–Zn274": 2.0}, "broken_bonds_angstrom": {"In20–O139": 2.66}}]}}], "to_add_to_HSE06's_formation_energies_eV": {"with Al from amorphous Al₂O₃ that is in equilibrium with the element O": -7.49}, "agreement_of_the_functionals": {"formation_energies_of_one_sign": "3 of 3"}, "run_times": ["r²SCAN relaxation in our DFT code, 16 runs (273 atoms): 41 to 800 s each on 16 vCPUs (AMD EPYC, Intel Xeon).", "search of the defect's forms with the learned potential PET-MAD, 2 runs (273 atoms): 200 to 252 s each on 16 vCPUs (AMD EPYC).", "r²SCAN single point with a search for lower states in our DFT code, 3 runs (273 atoms): 156 to 527 s each on 16 vCPUs (AMD EPYC, Intel Xeon).", "r²SCAN rough single points on the proposed forms in our DFT code, 2 runs (273 atoms): 102 to 146 s each on 16 vCPUs (AMD EPYC, Intel Xeon).", "relaxations with a learned potential, and not DFT, 4 runs (273 atoms): 9 to 17 s each on one shared H100.", "HSE06 relaxation in our DFT code, 4 runs (273 atoms): 400 to 2,625 s each on 16 vCPUs (AMD EPYC, AMD EPYC 9755, Intel Xeon).", "HSE06 single point with a search for lower states in our DFT code, 6 runs (273 atoms): 607 to 4,227 s each on 32 vCPUs (AMD EPYC, Intel Xeon).", "HSE06 relaxation in our DFT code, 2 runs (273 atoms): 702 to 3,601 s each on 32 vCPUs (AMD EPYC).", "HISS single point with a search for lower states in our DFT code, 4 runs (273 atoms): 625 to 1,075 s each on 32 vCPUs (AMD EPYC).", "TASK single point with a search for lower states in our DFT code, 4 runs (273 atoms): 135 to 372 s each on 16 vCPUs (AMD EPYC, Intel Xeon).", "HSE06 relaxation in our DFT code (546 atoms): 30 s on one H200.", "HSE06 relaxation in our DFT code, 3 runs (546 atoms): 43 to 101 s each on one H100."]}